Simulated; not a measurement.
{"formula": "Cs2CaThTe4", "space_group": "P2/m", "property": "orbital make-up of the electronic states", "method": {"name": "r²SCAN+rVV10, with Löwdin's projections of the states", "program": "our DFT code", "known_error": "In our tests on 61 crystals, our DFT code and VASP agreed within 0.05 eV on a centre and 1 point on a share nine times in ten, but another choice of orbitals often changes a share by 10 to 60% of itself, and typically moves a centre by 0.1 eV, or by 0.3 for an early metal's d and 0.7 for a metal's p."}, "notes": ["Our DFT code projects the states on free atoms' orbitals, made orthogonal by Löwdin's method, and our own script averages over energy, so counts and shares are approximate.", "A shell's centre is the mean energy of the middle 80% of its filled states, over all its element's atoms, and its marks are the means around their 10% and 90% points. Its count includes its share of the bonds, so a formally empty shell has one too.", "Energies are from the valence-band top, and states are counted down to −12 eV, or −17 for Cs 5p, Th 6d, Te 5s and Te 5p. A shell may have gaps between its marks, so its centre is a mean and needn't be a level. Weight in a distant band can pull a mark far out, and the centre too.", "The shares of the highest filled and the lowest empty state are means over any states that are degenerate with them. Those within 0.3 eV can differ, since a flatter band nearby can outweigh that state.", "In reality the 5f states of Th are much changed by spin–orbit coupling and by correlation, which are left out, so their figures are only a rough guide.", "The rest of the states lies in shells that aren't named, such as most elements' outer s, or in no orbital, as between the atoms. Most metals' empty p shells aren't projected on, so their neighbours' counts and shares take in part of that weight.", "The empty d shell of Ca is projected on for the shares, and not for the counts.", "The empty d shell of Cs isn't projected on, so the other atoms' shares take in part of that weight.", "The d shells of Ca and Th are wide enough to take in part of the neighbours' states, so their weight in the filled states can be too high.", "The f shell of Th is empty in the free atom, so its count is mixed in from other states, and its weight in the filled states depends much on the projection.", "r²SCAN puts the empty f levels of Th too low, so their share of the lowest empty states can be too high.", "These states are calculated without spin–orbit coupling, which would split Cs 5p, Te 5p, Th 5f and Th 6d.", "The remaining notes are on the crystal's structure and ground state.", "The gap in r²SCAN+rVV10 is typically 20 to 30% too narrow, by our tests.", "With spin–orbit coupling a gap in r²SCAN+rVV10 is usually too narrow, so it needn't be nearer the real one than the gap without."], "values": {"filled_shells": {"Cs 5p": {"electrons_per_atom": 6.0, "centre_eV": -8.39, "lower_mark_eV": -8.9, "upper_mark_eV": -8.1}, "Th 6d": {"electrons_per_atom": 2.3, "centre_eV": null, "lower_mark_eV": null, "upper_mark_eV": -1.0}, "Th 5f": {"electrons_per_atom": 0.6, "centre_eV": -0.79, "lower_mark_eV": -2.9, "upper_mark_eV": -0.3}, "Te 5s": {"electrons_per_atom": 1.8, "centre_eV": -9.78, "lower_mark_eV": -10.3, "upper_mark_eV": -8.8}, "Te 5p": {"electrons_per_atom": 4.9, "centre_eV": -1.25, "lower_mark_eV": -2.4, "upper_mark_eV": -0.4}}, "shares_within_0.3_eV_of_the_valence_band_top_percent": {"Te 5p": 88, "Th 5f": 6, "Ca 3d": 2, "Th 6d": 1, "the rest": 3}, "shares_within_0.3_eV_of_the_conduction_band_bottom_percent": {"Th 6d": 67, "Te 5p": 6, "Th 5f": 5, "Ca 3d": 2, "the rest": 19}, "shares_of_the_highest_filled_state_percent": {"Te 5p": 90, "Th 5f": 8, "the rest": 1}, "shares_of_the_lowest_empty_state_percent": {"Th 6d": 67, "Ca 3d": 5, "Te 5p": 4, "the rest": 24}}, "structure": {"cell": {"a": 7.972, "b": 4.658, "c": 9.248, "beta": 106.9}, "sites": [["Cs", "1a", 0, 0, 0], ["Cs", "1e", 0.5, 0.5, 0], ["Ca", "1f", 0, 0.5, 0.5], ["Th", "1g", 0.5, 0, 0.5], ["Te", "2m", 0.2395, 0, 0.6937], ["Te", "2n", 0.2735, 0.5, 0.3042]], "relaxed_in": "r²SCAN+rVV10", "starting_structure": "a calculated one from the Alexandria database"}, "ground_state": {"method": "r²SCAN+rVV10", "program": "our DFT code", "energy_above_hull_meV_per_atom": 0, "magnetic_order": "none"}, "notes_on_the_results": {"notes": ["Part of Th 6d lies far down, among the s bands, which pull its lower mark down to −9.0 eV, and can pull its centre too, which comes out at −2.44 eV, so neither is given as a value.", "The highest energy at which Cs 5p holds most of the states is −7.90 eV, and the next band begins 4.90 eV above that."]}, "run_times": {"this_property": ["Our DFT code, r²SCAN+rVV10 single point with density of states, 2 runs (8 atoms, 72 k-points, 672-point k-mesh for the density of states): 43 s each on 16 vCPUs (Intel Xeon).", "Of these, the runs added for the analysis of the shells (methods run: r²SCAN+rVV10) used 11 vCPU-minutes.", "Of these, the runs added for the analysis of the band edges (methods run: r²SCAN+rVV10) used 11 vCPU-minutes.", "A calculation may also rest on runs that weren't added for it."]}}